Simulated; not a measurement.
{"formula": "CdZn2Se3", "space_group": "Cc", "property": "second-order optical susceptibility", "method": {"name": "r²SCAN perturbation theory to third order, for the electrons at low frequency with the ions held, on the structure from r²SCAN+rVV10", "program": "The DFT code, with our own scripts for the figures over directions", "known_error": "In our tests on 17 crystals with gaps over 1.5 eV in r²SCAN, a main entry was typically 15% from the one measured with infrared light and at worst 3 times it, in NaNO₂, and small entries were far rougher."}, "notes": ["The response has local fields but no excitons, and keeps r²SCAN's own gap, which is about 1.6 eV on its k-mesh, though a mesh can miss the band edges.", "d is half of χ⁽²⁾, in Voigt's notation with x along a, y along b and z normal to both. Symmetry, and Kleinman's at low frequency, gives the entries that aren't listed, and all change sign in the inverted crystal.", "A powder's d is Kurtz and Perry's root mean square over orientations, which ignores phase matching. The largest d is a size, without its sign.", "The remaining notes are on the crystal's structure and ground state.", "The gap in r²SCAN+rVV10 is typically 20 to 30% too narrow, by our tests."], "values": {"powder_d_pm_per_V": 21.4, "largest_d_with_pump_and_harmonic_polarised_alike_pm_per_V": 29.6, "light_polarised_for_that_d": "at θ = 70° from z and φ = 120° from x", "d_pm_per_V": {"d33": 28.1, "d11": -21.2, "d12": 20.8, "d32": -14.9, "d31": -14.6, "d13": 0.37}, "refractive_indices_for_light_polarised": {"at θ = 33° from z and φ = 180° from x": 2.534, "along b": 2.547, "at θ = 57° from z and φ = 0° from x": 2.548}, "miller_ratio_pm_per_V": 0.131}, "structure": {"cell": {"a": 7.084, "b": 12.316, "c": 7.061, "beta": 109.12}, "sites": [["Cd", "4a", 0, 0.0866, 0], ["Zn", "4a", 0.0004, 0.4169, 0.0027], ["Zn", "4a", 0.0014, 0.2546, 0.5036], ["Se", "4a", 0.1069, 0.4185, 0.37], ["Se", "4a", 0.1348, 0.2615, 0.8719], ["Se", "4a", 0.1373, 0.0938, 0.3931]], "relaxed_in": "r²SCAN+rVV10", "starting_structure": "a calculated one from the Alexandria database"}, "ground_state": {"method": "r²SCAN+rVV10", "program": "dft", "energy_above_hull_meV_per_atom": 7, "magnetic_order": "none"}, "notes_on_the_results": {"notes": ["Miller's ratio is the powder's d over the cube of the mean linear susceptibility. The run bounds its own numerical error at 0.01 pm/V in an entry of d."]}, "run_times": {"this_property": ["r²SCAN DFPT Raman tensors and χ⁽²⁾ with their ground state (12 atoms, 4×4×4 k-mesh, 7×7×7 k-mesh for the density and further k-points of its own for the field's response): 31 min on 16 vCPUs (Intel Xeon)."]}}